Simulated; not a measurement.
{"formula": "Ir2CuB", "space_group": "Cmcm", "property": "optical response and colour of a metal", "method": {"name": "r²SCAN", "program": "dft", "known_error": "In our tests on 21 metals, its reflectance near 633 nm missed the measured one by 4 percentage points in the median, but by 19 to 28 in copper, TiN and AuAl₂, and in an earlier test by 38 in VN."}, "notes": ["The spectrum is that of independent particles, without local fields or spin–orbit coupling. The free electrons' damping isn't calculated, but taken as 0.1 eV. The transitions between bands are smeared by 0.1 eV, and their lifetimes, which would smooth peaks and dips, are left out.", "A reflectance is a flat surface's at normal incidence, and the colour is that of its mirror reflection in daylight. They and ε are means over polarisations. The film is free-standing and has that mean ε, and the sunlight is AM1.5G. The sphere is far smaller than the wavelength, and a value for a range is a mean over photon energy.", "r²SCAN puts the filled d bands of Cu too high, so any transitions from them begin too low, in a true metal by some tenths of an eV.", "The lowest plasmon is taken as the first energy at which ε₁ rises through zero with an ε₂ under 2, or under 5 if that zero is sharp. The strongest peak of energy loss can lie far higher. Over 8 eV ε₁ often grazes zero, so the plasmon can be many eV wide, and another zero could have counted. Its energy hasn't been tested against measurement."], "structure": {"cell": {"a": 2.857, "b": 11.623, "c": 5.69}, "sites": [["Ir", "8f", 0, 0.1473, 0.0052], ["Cu", "4c", 0, 0.5007, 0.25], ["B", "4c", 0, 0.2898, 0.25]], "relaxed_in": "r²SCAN", "starting_structure": "a calculated one from the Alexandria database"}, "values": {"unscreened_plasma_energy_of_free_electrons_eV": 5.1, "least_unscreened_plasma_energy_over_polarisations_eV": 3.84, "polarisation_of_plasmon_and_onset": "along a", "lowest_plasmon_eV": 23.75, "interband_onset_eV": null, "reflectance_percent": {"450 nm": 52, "550 nm": 51, "633 nm": 52, "650 nm": 52}, "permittivity_at_633_nm": {"ε1": 3.0, "ε2": 19}, "interband_ε2": {"0.5 eV": 53, "0.75 eV": 37, "1 eV": 27, "1.25 eV": 26, "1.5 eV": 23, "2 eV": 19, "3 eV": 16, "5 eV": 8.4}, "colour_CIELAB": {"L*": 77, "a*": 0, "b*": 0, "C*": 0}, "sunlight_absorbed_by_an_opaque_piece_percent": 42, "daylight_through_a_10_nm_film_percent": 23, "width_of_hyperbolic_range_eV": 0.0, "absorption_of_a_small_sphere_in_water_um2_per_um3": {"400 to 700 nm": 13, "700 to 1350 nm": 5.7}, "mean_interband_ε2_from_800_to_2500_nm": 31}, "ground_state": {"method": "r²SCAN", "program": "dft", "energy_above_hull_meV_per_atom": 24, "magnetic_order": "none"}, "notes_on_the_results": {"notes": ["The free electrons' plasma energy is 5.10 eV (6.3 along a, 3.8 along b and 4.9 along c). The plasmon is given for light polarised along a, where the crystal conducts best. That polarisation's ε₁ first rises through zero at 1.96 eV, but with an ε₂ of 17 that is too damped to count as a plasmon. The lowest zero that is sharp, or has little loss, is the plasmon at 23.75 eV.", "For light polarised along a, the ε₂ of the transitions between bands is already over 1 at 0.3 eV, the lowest energy that is looked at, so no onset is given. A clear window, in which it stays under 1 just above the plasmon, is looked for only where the plasmon lies under 5 eV.", "At 633 nm, by axis, ε is 0.04 + 17i along a, −1.8 + 21i along b and 11 + 20i along c. Depending on the polarisation, it reflects 51% along a, 56% along b and 49% along c, a contrast of 7 points.", "The absorption of a small sphere of it in water has no strong, clear peak between 0.5 and 5 eV, but rises to 57 μm² per μm³ by 5 eV. The sphere's plasmon needs ε₁ near −3.5 and a small ε₂.", "From 1.25 eV to 3.23 eV, ε₁ is negative for one polarisation and positive for another, and that is the widest of several such stretches. But to count as hyperbolic it has to be larger in size than ε₂ in both, and no such range is 0.05 eV wide. Within that stretch it comes nearest at 1.56 eV, where ε is −10 + 22i along a, −6.8 + 28i along b and 9.0 + 15i along c."]}, "run_times": {"this_property": ["r²SCAN single point with independent-particle optics (8 atoms, 600 k-points, 300-point k-mesh for the optics, 110 bands, k·p interpolation between the k-points): 86 s on 4 vCPUs (AMD EPYC)."]}}